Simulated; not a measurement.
{"formula": "NaCo(HCO2)3", "space_group": "C2", "property": "orbital make-up of the electronic states", "method": {"name": "r²SCAN+U (U = 2.3 eV on Co), with Löwdin's projections of the states", "program": "our DFT code", "known_error": "In our tests on eleven compounds of Cr to Ni, VASP's U, which acts on other orbitals than our DFT code's, gave the d states 1 to 9 points more of the valence edge, in one made the lowest empty state another band's, and moved the d states' centre up by up to 0.4 eV and the anion's p down by up to 0.6 in the five where those were compared, while another choice of orbitals often changes a share by 10 to 60% of itself."}, "notes": ["Our DFT code projects the states on free atoms' orbitals, made orthogonal by Löwdin's method, and our own script averages over energy, so counts and shares are approximate.", "A shell's centre is the mean energy of the middle 80% of its filled states, over all its element's atoms, and its marks are the means around their 10% and 90% points. Its count includes its share of the bonds, so a formally empty shell has one too.", "What a shell has below the lowest energy that is counted, as in the 2s bands of N, O and F, is left out, so its count can be short.", "Energies are from the valence-band top, and states are counted down to −12 eV. A shell may have gaps between its marks, so its centre is a mean and needn't be a level. Weight in a distant band can pull a mark far out, and the centre too.", "The U lowers the filled states of the shell that it acts on and raises the empty ones, so these figures depend on its size.", "The shares of the highest filled and the lowest empty state are means over any states that are degenerate with them. Those within 0.3 eV can differ, since a flatter band nearby can outweigh that state.", "The rest of the states lies in shells that aren't named, such as most elements' outer s, or in no orbital, as between the atoms. Most metals' empty p shells aren't projected on, so their neighbours' counts and shares take in part of that weight.", "The remaining notes are on the crystal's structure and ground state.", "In our tests on oxides, the gap in r²SCAN with a U missed measured ones by 0.5 eV on average, and was about as often too wide as too narrow.", "r²SCAN+U can choose the wrong magnetic order, or give one to a crystal that really has none."], "caution": "The crystal's structure or ground state is in some doubt; see the notes after the results.", "structure": {"cell": {"a": 12.611, "b": 8.987, "c": 8.843, "beta": 133.48}, "sites": [["Na", "4c", 0.0889, 0, 0.237], ["Co", "4c", 0.0958, 0.3188, 0.4367], ["H", "2a", 0, 0.4486, 0], ["H", "2b", 0, 0.9117, 0.5], ["H", "4c", 0.0088, 0.6587, 0.7693], ["H", "4c", 0.2127, 0.4022, 0.9903], ["C", "2a", 0, 0.3255, 0], ["C", "2b", 0, 0.0348, 0.5], ["C", "4c", 0.1116, 0.6518, 0.3578], ["C", "4c", 0.2303, 0.4015, 0.8837], ["O", "4c", 0.0374, 0.2601, 0.156], ["O", "4c", 0.0538, 0.0964, 0.4388], ["O", "4c", 0.1186, 0.3649, 0.696], ["O", "4c", 0.1485, 0.9346, 0.0477], ["O", "4c", 0.1661, 0.532, 0.4569], ["O", "4c", 0.1811, 0.7665, 0.3892]], "relaxed_in": "r²SCAN+U (U = 2.3 eV on Co)", "starting_structure": "a calculated one from the Alexandria database"}, "values": {"filled_shells": {"Co 3d": {"electrons_per_atom": 7.2, "centre_eV": -2.13, "lower_mark_eV": -4.9, "upper_mark_eV": -0.1}, "H 1s": {"electrons_per_atom": 0.8, "centre_eV": -5.8, "lower_mark_eV": -9.6, "upper_mark_eV": -0.9}, "C 2p": {"electrons_per_atom": 2.0, "centre_eV": -6.34, "lower_mark_eV": -9.4, "upper_mark_eV": -4.4}, "O 2p": {"electrons_per_atom": 4.8, "centre_eV": -3.56, "lower_mark_eV": -7.7, "upper_mark_eV": -0.9}}, "shares_within_0.3_eV_of_the_valence_band_top_percent": {"Co 3d": 62, "O 2p": 34, "H 1s": 2, "C 2p": 1, "the rest": 2}, "shares_within_0.3_eV_of_the_conduction_band_bottom_percent": {"Co 3d": 89, "C 2p": 5, "O 2p": 3, "the rest": 2}, "shares_of_the_highest_filled_state_percent": {"Co 3d": 68, "O 2p": 30, "H 1s": 1, "C 2p": 1, "the rest": 1}, "shares_of_the_lowest_empty_state_percent": {"Co 3d": 88, "C 2p": 6, "O 2p": 3, "the rest": 2}}, "ground_state": {"method": "r²SCAN+U", "program": "our DFT code", "energy_above_hull_meV_per_atom": 120, "magnetic_order": "antiferromagnetic"}, "notes_on_the_results": {"notes": ["The remaining notes are on the crystal's structure and ground state.", "The lowest calculated mixture of competing phases rests on the fitted energy of Co, with which that metal's compounds are usually off by 0.1 eV for each of its atoms, and seldom by over 0.3. Alloys and other metal-rich compounds of Co are left out in r²SCAN+U, and one of them might lower the mixture.", "The electrons with a U may settle in several states, and this is the lowest that a search found in this cell."]}, "run_times": {"this_property": ["Our DFT code, r²SCAN+U single point with density of states (56 atoms, 3×3×3 k-mesh, 294-point k-mesh for the density of states, spin-polarised): 18 min on 16 vCPUs (Intel Xeon)."]}}